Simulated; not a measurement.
{"formula": "KZn4SbO7", "space_group": "P6_3mc", "property": "lattice thermal conductivity", "of": {"temperature_K": 300}, "method": {"name": "the phonons' Boltzmann equation with three-phonon, four-phonon and isotope scattering, and wave-like tunnelling between branches, on forces from r²SCAN", "program": "The DFT code, phono3py 4.13 and FourPhonon 1.3, with our own scripts for the force constants", "known_error": "In our test of r²SCAN near 300 K on 44 crystals that are bonded in three dimensions, it lay typically 13% above single crystals' measured values and 50% above polycrystals', and one in ten was off by a factor of 2."}, "notes": ["The conductivity is a mean over directions, for the perfect lattice as it is at 0 K, whether or not that survives to this temperature.", "The force constants were fitted to the forces in 54 randomly displaced supercells, with Born charges found by perturbation theory with r²SCAN.", "The strongest bonds set the cubic forces' share, which says little of a loosely held atom.", "The carriers' medians are weighted by the heat that each mode carries, and that of the free path needn't be the product of the other two. These medians follow whichever modes still carry the heat, so more scattering can raise them.", "Branches are counted from the lowest at each wavevector.", "The phonons' mesh has 245 wavevectors, and a listed mode's share of the heat is that of all its equivalent wavevectors together. The modes nearest Γ also stand for the longer waves that the mesh misses, so their shares, and those of the lowest frequencies, depend on the mesh. The four-phonon rates are sampled at random, so the lifetime and share of a mode that is scattered mostly that way can be far off.", "Tunnelling between branches is in the conductivity, and is left out of the shares of the heat and of the medians.", "An element's sites are numbered in the order in which the structure lists them.", "Wavevectors q are in the reciprocal axes of the conventional cell.", "The values leave out spin–orbit coupling.", "The remaining notes are on the crystal's structure and ground state.", "The gap of an oxide of Zn, Cd, In or tetravalent Sn in r²SCAN is often half the real one."], "structure": {"cell": {"a": 6.134, "c": 9.957}, "sites": [["K", "2b", "1/3", "2/3", 0], ["Zn", "2a", 0, 0, 0.0693], ["Zn", "6c", 0.1733, 0.8267, 0.3153], ["Sb", "2b", "1/3", "2/3", 0.6271], ["O", "2a", 0, 0, 0.2643], ["O", "6c", 0.1783, 0.8217, 0.5111], ["O", "6c", 0.4883, 0.5117, 0.7419]], "relaxed_in": "r²SCAN", "starting_structure": "a measured one from the Crystallography Open Database"}, "values": {"conductivity_W_per_m_K": 4.7, "conductivity_by_axis_W_per_m_K": {"a": 4.8, "b": 4.8, "c": 4.5}, "isotopically_pure_conductivity_W_per_m_K": 4.7, "conductivity_in_100_nm_grains_W_per_m_K": 3.4, "conductivity_by_axis_within_one_100_nm_grain_W_per_m_K": {"a": 3.5, "b": 3.5, "c": 3.0}, "frequency_below_which_heat_is_carried_in_100_nm_grains_cm-1": {"50%": 69, "90%": 162}, "percent_of_heat_by_the_lowest_three_branches_in_100_nm_grains": 52, "lattice_thermal_diffusivity_mm2_per_s": 1.8, "isochoric_heat_capacity_MJ_per_m3_K": 2.63, "heat_carriers": {"median_free_path_nm": 28, "median_speed_km_per_s": 2.9, "median_lifetime_ps": 10, "percent_of_heat_capacity_that_carries_half_the_heat": 0.79}, "frequency_below_which_heat_is_carried_cm-1": {"50%": 67, "90%": 147}, "percent_of_heat_by_frequency_cm-1": {"0 to 40": 18, "40 to 60": 28, "60 to 80": 23, "80 to 100": 11, "100 to 120": 4, "120 to 140": 4, "140 to 160": 4, "160 to 180": 3, "over 180": 5}, "percent_of_heat_by_branch": {"1": 21, "2": 23, "3": 17, "4": 12, "5": 2, "6": 1, "7 to 78": 25}, "modes_that_carry_the_most_heat": [{"branch": 4, "at": "q = (1/7, 0, 1/5)", "equivalent_wavevectors": 12, "frequency_cm-1": 69, "speed_km_per_s": 5.8, "lifetime_ps": 11, "percent_of_heat": 8.5}, {"branch": 3, "at": "q = (1/7, 0, 0)", "equivalent_wavevectors": 6, "frequency_cm-1": 56, "speed_km_per_s": 6.1, "lifetime_ps": 14, "percent_of_heat": 7.4}, {"branch": 3, "at": "q = (0, 0, 1/5)", "equivalent_wavevectors": 2, "frequency_cm-1": 46, "speed_km_per_s": 6.7, "lifetime_ps": 37, "percent_of_heat": 6.0}, {"branch": 1, "at": "q = (1/7, 0, 0)", "equivalent_wavevectors": 6, "frequency_cm-1": 26, "speed_km_per_s": 3.0, "lifetime_ps": 40, "percent_of_heat": 5.0}, {"branch": 2, "at": "q = (1/7, 0, 1/5)", "equivalent_wavevectors": 12, "frequency_cm-1": 35, "speed_km_per_s": 3.3, "lifetime_ps": 17, "percent_of_heat": 4.1}, {"branch": 2, "at": "q = (1/7, 0, 0)", "equivalent_wavevectors": 6, "frequency_cm-1": 27, "speed_km_per_s": 2.9, "lifetime_ps": 28, "percent_of_heat": 3.3}, {"branch": 1, "at": "q = (1/7, 0, 1/5)", "equivalent_wavevectors": 12, "frequency_cm-1": 32, "speed_km_per_s": 2.8, "lifetime_ps": 16, "percent_of_heat": 2.9}, {"branch": 2, "at": "q = (1/7, 0, 2/5)", "equivalent_wavevectors": 12, "frequency_cm-1": 54, "speed_km_per_s": 3.1, "lifetime_ps": 15, "percent_of_heat": 2.5}], "heat_capacity_weighted_anharmonic_linewidth_percent_of_frequency": 2.2, "cubic_forces_at_classical_thermal_displacements_percent_of_harmonic": 18, "four_phonon_percent_of_heat_carrying_phonons_scattering": 19, "tunnelling_percent_of_conductivity": 8}, "ground_state": {"method": "r²SCAN", "program": "dft", "energy_above_hull_meV_per_atom": 0, "magnetic_order": "none"}, "notes_on_the_results": {"notes": ["The conductivity would be 26% higher without four-phonon scattering, and unchanged in the relaxation-time approximation.", "Our own correction for the longest sound waves, which phono3py's mesh samples poorly, gives 15% of the conductivity.", "The grains' walls are taken to scatter every phonon. The conductivity in grains includes 0.39 W/(m K) of tunnelling, which was calculated again with the walls' scattering added to the modes' widths. The values by axis within one grain include tunnelling.", "Tunnelling isn't calculated again for the mean values without four-phonon scattering and with one isotope of each element, but is held at 0.39 W/(m K).", "By the fitted force constants, the lowest optical mode at Γ is 61 cm⁻¹, moving the atoms mostly perpendicular to c, with 50% of its kinetic energy on Zn (50% on Zn2), 32% on O (28% on O3) and 18% on Sb; and the lowest mode of the waves that double the cell, at A, is 42 cm⁻¹, moving the atoms mostly perpendicular to c, with 49% of its kinetic energy on Zn (39% on Zn2 and 11% on Zn1), 23% on Sb and 21% on O (13% on O3). A mode can be low because its atoms are heavy, so these shares needn't show which atom is held most loosely.", "A separate calculation of its harmonic spectrum, by frozen waves, found no imaginary mode at its own wavevectors."]}, "run_times": {"this_property": ["Drawing of randomly displaced supercells: 3 s on 4 vCPUs (AMD EPYC).", "r²SCAN single point, 58 runs: from 28 s (78 atoms, 2×2×2 k-mesh) to 13 min (130 atoms, 12 k-points) on 4 vCPUs, summing to 1.7 h.", "r²SCAN DFPT permittivity and Born charges with their ground state (26 atoms, 75 k-points, further k-points of its own for the field's response): 7 s on one H100 GPU.", "phono3py and FourPhonon, phonon Boltzmann transport with three-phonon scattering and randomly sampled four-phonon processes, after a fit of force constants to given forces (26 atoms, 245 three-phonon q-points): 7.6 min on 16 vCPUs (AMD EPYC).", "Together these used 8.7 vCPU-hours and 7 s of an H100."]}}